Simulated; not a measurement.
{"formula": "Ra2AtBrF2", "space_group": "P4mm", "property": "effective masses", "method": {"name": "r²SCAN+rVV10 without spin–orbit coupling or phonons, as the bare bands' conductivity masses, averaged over each edge's carriers at 300 K", "program": "The DFT code and BoltzTraP2 26.3.1", "known_error": "Without spin–orbit coupling, masses in compounds of Tl, Pb, Bi, Po or At can be far off, and in our tests on two lead chalcogenides were about four times the measured ones or more."}, "notes": ["A carrier's mass is the harmonic mean over directions.", "The distance to the next band is the least at one k-point, among the states within 0.1 eV of the edge.", "Spin–orbit coupling on its heavy atoms can change the masses markedly.", "Spin–orbit coupling splits a degenerate valence top, and can make the holes' density-of-states mass lighter.", "The remaining notes are on the crystal's structure and ground state.", "Nearly all the compounds of At and Ra from which the hull is built are copies of like elements' compounds, so a missing competing phase is likelier than usual.", "Spin–orbit coupling, left out unless a result names it, is strong in At. In our r²SCAN tests it raised four astatides' formation energies by 0.2 eV per At atom, lowered KAtF₄'s by as much, and narrowed the astatides' gaps by up to 0.9 eV.", "The gap of a halide in r²SCAN+rVV10 is typically 25 to 35% too narrow, by our tests.", "With spin–orbit coupling a gap in r²SCAN+rVV10 is usually too narrow, so it needn't be nearer the real one than the gap without."], "structure": {"cell": {"a": 4.713, "c": 8.145}, "sites": [["Ra", "1a", 0, 0, 0], ["Ra", "1b", 0.5, 0.5, 0.3444], ["At", "1a", 0, 0, 0.5453], ["Br", "1b", 0.5, 0.5, 0.8658], ["F", "2c", 0.5, 0, 0.1792]], "relaxed_in": "r²SCAN+rVV10", "starting_structure": "a guess, made by putting other elements into another crystal's structure, with its cell estimated from like compounds, by learned potentials and a fit to DFT's volumes"}, "values": {"electron_mass_mₑ": 0.27, "electron_masses_by_direction_mₑ": {"in the ab plane": 0.27, "along c": 0.26}, "electron_density_of_states_mass_mₑ": 0.26, "effective_density_of_conduction_states_at_300_K_per_cm3": 3.4e+18, "conduction_bottom_at": "Γ", "distance_to_the_next_conduction_band_eV": 0.29, "hole_mass_mₑ": 1.9, "hole_masses_by_direction_mₑ": {"in the ab plane": 1.3, "along c": 45}, "hole_density_of_states_mass_mₑ": 4.3, "effective_density_of_valence_states_at_300_K_per_cm3": 2.2e+20, "valence_top_at": "Γ", "distance_to_the_next_valence_band_eV": 0.0}, "ground_state": {"method": "r²SCAN+rVV10", "program": "dft", "energy_above_hull_meV_per_atom": 17, "magnetic_order": "none"}, "notes_on_the_results": {"notes": ["Two bands meet at the valence top, to within 5 meV."]}, "run_times": {"this_property": ["r²SCAN+rVV10 single point with band energies, 4 runs (6 atoms, 75 k-points): from 13 s (bands at 1 k-point) to 38 s (bands at 120 k-points) on 4 vCPUs (Intel Xeon), summing to 94 s.", "r²SCAN+rVV10 single point with band energies, 3 runs (6 atoms, 75 k-points): from 18 s to 27 s (both of those: bands at 320 k-points) on 16 vCPUs, summing to 67 s.", "BoltzTraP2, band interpolation and Boltzmann transport (6 atoms, 5 bands, 350 irreducible k-points): 14 s on 4 vCPUs (AMD EPYC).", "Together these used 25 vCPU-minutes."]}}